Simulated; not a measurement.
{"formula": "K4CdP2", "space_group": "R-3m", "property": "orbital make-up of the electronic states", "method": {"name": "r²SCAN+rVV10, with Löwdin's projections of the states", "program": "our DFT code", "known_error": "In our tests on 61 crystals, our DFT code and VASP agreed within 0.05 eV on a centre and 1 point on a share nine times in ten, but another choice of orbitals often changes a share by 10 to 60% of itself, and typically moves a centre by 0.1 eV, or by 0.3 for an early metal's d and 0.7 for a metal's p."}, "notes": ["Our DFT code projects the states on free atoms' orbitals, made orthogonal by Löwdin's method, and our own script averages over energy, so counts and shares are approximate.", "A shell's centre is the mean energy of the middle 80% of its filled states, over all its element's atoms, and its marks are the means around their 10% and 90% points. Its count includes its share of the bonds, so a formally empty shell has one too.", "In our tests against measurement (in arXiv:1505.05245 and arXiv:2007.11150), r²SCAN put the d states of Zn and Cd 1.6 to 3.2 eV too high.", "Energies are from the valence-band top, and states are counted down to −17 eV. A shell may have gaps between its marks, so its centre is a mean and needn't be a level. Weight in a distant band can pull a mark far out, and the centre too.", "The shares of the highest filled and the lowest empty state are means over any states that are degenerate with them. Those within 0.3 eV can differ, since a flatter band nearby can outweigh that state.", "The remaining notes are on the crystal's structure and ground state.", "The gap in r²SCAN+rVV10 is typically 20 to 30% too narrow, by our tests."], "caution": "Some of these results are doubtful; see the notes after them.", "structure": {"cell": {"a": 5.64, "c": 26.948}, "sites": [["K", "6c", 0, 0, 0.2079], ["K", "6c", 0, 0, 0.3925], ["Cd", "3a", 0, 0, 0], ["P", "6c", 0, 0, 0.0887]], "relaxed_in": "r²SCAN+rVV10", "starting_structure": "a calculated one from the Materials Project"}, "values": {"filled_shells": {"K 3p": {"electrons_per_atom": 6.0, "centre_eV": -14.33, "lower_mark_eV": -14.5, "upper_mark_eV": -14.1}, "Cd 4d": {"electrons_per_atom": 9.9, "centre_eV": -8.41, "lower_mark_eV": -9.2, "upper_mark_eV": -7.9}, "P 3p": {"electrons_per_atom": 4.7, "centre_eV": -0.77, "lower_mark_eV": -2.3, "upper_mark_eV": -0.1}}, "shares_within_0.3_eV_of_the_valence_band_top_percent": {"P 3p": 92, "Cd 4d": 1, "the rest": 7}, "shares_within_0.3_eV_of_the_conduction_band_bottom_percent": {"P 3p": 14, "Cd 4d": 2, "the rest": 84}, "shares_of_the_highest_filled_state_percent": {"P 3p": 94, "Cd 4d": 1, "the rest": 4}, "shares_of_the_lowest_empty_state_percent": {"P 3p": 8, "Cd 4d": 2, "the rest": 90}}, "ground_state": {"method": "r²SCAN+rVV10", "program": "our DFT code", "energy_above_hull_meV_per_atom": 0, "magnetic_order": "none"}, "notes_on_the_results": {"notes": ["The highest energy at which K 3p holds most of the states is −14.10 eV, and the next band begins 4.05 eV above that.", "The rest of the states lies in shells that aren't named, such as most elements' outer s, or in no orbital, as between the atoms. At the conduction-band bottom it is so large that the named shells are a poor description. Most metals' empty p shells aren't projected on, so their neighbours' counts and shares take in part of that weight."]}, "run_times": {"this_property": ["Our DFT code, r²SCAN+rVV10 single point with density of states (7 atoms, 5×5×5 k-mesh, 12×12×12 k-mesh for the density of states): 13 s on 16 vCPUs (AMD EPYC)."]}}